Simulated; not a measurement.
{"material": "amorphous SiO₂/largely crystalline HfO₂ with an oxide layer of 75% Ti and 25% Li", "family": "dipole layers between amorphous silica and largely crystalline hafnia", "design": {"dopant": "Li", "codopant": "Ti", "share": 75}, "added_cations_1e14_per_cm2": {"Li": 1.81, "Ti": 5.44}, "method": "Learned potentials made this structure. NEP89 quenched the two films, and PET-MAD relaxed them, and then, with every mass set to 25 u, melted the middle of the stack at 5000 K, held it at 3200 K for 4.5 ps, cooled it to 1400 K in 9 ps and then to 100 K, and relaxed it. r²SCAN at 500 eV (PAW, Γ point, dipole correction) then relaxed it for up to 12 steps, towards 0.12 eV/Å. Atoms tagged 0 stayed where the potentials put them, and those tagged 2 moved as one body. The undoped stacks' and crystalline oxides' values were calculated beforehand in the DFT code, with the same PAW files. A threshold shift is the vacuum step of a blank, which is the same stack with a layer of HfO₂, less this stack's.", "check_against_measurements": "This method missed its check: for six elements, differences between mean shifts were 0.32 V off, where 0.25 was allowed and predicting no change gives 0.44. That supports a large change's direction, and not its size. The other quantities are unchecked. No measured shift was compared for Li. Measured with Ti alone, in other stacks: about +0.25 V for 1 nm of its oxide (Maeng et al., Applied Physics Letters 96, 082905, 2010).", "limits": "There is no silicon channel, gate metal or fixed charge, and the layer was put at the interface by hand. The potentials have no explicit long-range electrostatics. PET-MAD's energies favour large dipoles more than r²SCAN's do, so it probably exaggerates differences between layers. The slab's free faces can set its gap. The melt's height is fixed by an assumed volume for each oxide, which the added thickness mostly repeats.", "note": "This is one small glass. Its step scatters from glass to glass by 0.6 to 1.2 V, depending on the layer, so only the mean of many is a prediction. A state's shares are as the DFT code divides it among the atoms, and another division would give other shares.", "zero_of_the_shifts": "The blank only adds HfO₂ to HfO₂, which should shift nothing, yet its vacuum step lies 0.26 ± 0.05 V from that of the stack with no layer, for an unknown cause. So the zero of these shifts is unsure by about that much, and those from the blank were mostly more negative than the measured ones.", "threshold_shift_of_all_cells_V": {"mean": -0.454, "standard_error": 0.077, "cells": 128, "mean_from_the_stack_with_no_layer": -0.189}, "r2SCAN": {"vacuum_step_hafnia_less_silica_eV": -1.346, "slab_gap_eV": 3.568, "highest_filled_state_shares": {"O": 0.95, "Si": 0.0, "Hf": 0.05, "Li": 0.0, "Ti": 0.0}, "lowest_empty_state_shares": {"O": 0.19, "Si": 0.0, "Hf": 0.03, "Li": 0.0, "Ti": 0.77}, "threshold_shift_V": -0.331, "largest_force_left_eV_per_angstrom": 0.119, "dopants": {"Li": {"effective_coordination_number": 3.27, "oxygen_bond_angstrom": 1.996, "share_of_its_oxygens_on_Si": 0.29, "share_of_its_oxygens_on_Hf": 0.71}, "Ti": {"effective_coordination_number": 4.32, "oxygen_bond_angstrom": 1.873, "share_of_its_oxygens_on_Si": 0.42, "share_of_its_oxygens_on_Hf": 0.58}}, "Si_O_Si_bridges": 41, "oxygens_on_one_Si": 14, "O_O_bonds": 0}, "structure_from_the_learned_potentials": {"cell_angstrom": [10.5, 10.5, 29.0], "elements": "O O O O Si O O Si Si Si O O Si O O O O Si Si O O O O O Si Si O Si O O O O O Si Si Si O Si Si Si Si O O O O O O Si O O O O O O O O O O Si Si Si O O Si O O Si O O O Si O O O Hf O O Hf O O O Hf O O Hf O Hf Hf O O O O Hf Hf Hf O O O Hf Hf O O O O O O O Hf Hf Hf Hf O O Hf Hf O O O O Hf O O Hf Hf O Hf O Hf O O O Hf O O O O O O Hf O O O O O Li O O O O O O Ti O Ti Ti Ti O Ti O O O Li O Ti O", "tags": "010010111110011101101110100110101000000001110010011010100001000001101110212112121222212221121112211222222211111112221111121121121212121222221211111111111111111111111", "positions_angstrom": [[6.782, 2.084, 7.698], [0.873, 8.286, 12.557], [2.41, 1.189, 8.495], [6.141, 0.869, 5.458], [1.588, 6.824, 12.229], [6.708, 7.78, 6.726], [5.929, 8.94, 12.081], [10.308, 2.185, 10.963], [0.027, 5.256, 10.012], [7.827, 0.347, 15.05], [4.45, 8.05, 14.329], [4.824, 8.987, 5.579], [7.979, 6.825, 7.145], [6.417, 4.018, 10.827], [4.66, 5.979, 10.225], [1.25, 5.947, 10.884], [10.348, 5.186, 8.38], [2.376, 0.519, 9.987], [8.352, 7.368, 10.102], [9.706, 1.882, 8.1], [9.168, 1.171, 10.41], [8.382, 8.65, 11.156], [9.367, 6.223, 10.577], [5.014, 4.557, 7.895], [5.355, 2.702, 10.712], [10.426, 5.354, 6.764], [1.465, 5.712, 6.313], [0.646, 1.783, 13.604], [2.077, 9.443, 9.572], [2.702, 5.34, 8.59], [10.384, 3.7, 10.433], [10.083, 3.88, 6.208], [10.037, 2.322, 12.56], [9.359, 0.531, 8.935], [7.016, 2.098, 6.085], [4.957, 0.007, 6.186], [5.346, 5.989, 5.636], [6.513, 0.741, 8.555], [1.21, 9.049, 8.218], [5.143, 7.518, 6.246], [9.977, 2.309, 6.554], [6.937, 6.682, 10.364], [1.124, 1.302, 10.694], [3.138, 7.262, 12.033], [9.336, 6.486, 6.269], [7.905, 10.429, 8.574], [3.559, 0.716, 11.034], [2.366, 6.455, 7.463], [0.948, 1.643, 6.219], [7.875, 10.187, 13.529], [6.026, 1.416, 9.966], [7.331, 5.355, 7.334], [0.452, 0.202, 13.812], [8.602, 1.874, 5.745], [4.082, 3.436, 9.964], [1.222, 7.476, 8.009], [6.362, 3.542, 5.685], [3.753, 7.246, 7.109], [2.174, 0.802, 6.899], [7.497, 8.921, 12.553], [5.979, 4.816, 6.615], [10.334, 9.829, 8.494], [5.356, 10.391, 7.784], [4.13, 4.898, 9.211], [1.809, 9.721, 6.871], [5.623, 5.921, 12.575], [6.022, 5.576, 11.035], [3.577, 0.885, 6.079], [7.994, 1.979, 14.921], [7.619, 7.637, 13.562], [1.427, 9.387, 13.661], [8.545, 7.534, 8.464], [7.658, 5.46, 21.715], [9.368, 6.788, 19.815], [2.406, 6.579, 22.012], [2.559, 6.89, 19.664], [0.407, 2.823, 14.857], [9.408, 1.327, 22.013], [9.146, 9.493, 18.858], [7.656, 7.986, 21.523], [5.023, 2.418, 12.271], [4.156, 3.995, 23.112], [4.148, 2.739, 21.529], [5.907, 7.952, 23.475], [2.406, 1.33, 22.013], [8.092, 4.427, 18.817], [5.909, 6.578, 22.007], [4.156, 9.244, 23.11], [2.409, 5.145, 23.542], [5.716, 3.757, 16.461], [8.121, 4.87, 16.452], [0.654, 7.985, 21.526], [6.35, 5.205, 17.734], [0.777, 2.645, 19.363], [4.1, 2.583, 19.409], [5.91, 5.143, 23.536], [0.655, 2.736, 21.531], [1.343, 5.9, 13.578], [4.276, 7.319, 16.107], [5.908, 1.328, 22.012], [9.408, 2.7, 23.484], [2.404, 7.952, 23.481], [5.907, 10.392, 23.538], [2.408, 10.394, 23.54], [4.156, 0.213, 21.72], [7.656, 2.736, 21.528], [4.382, 1.589, 17.604], [8.993, 3.668, 15.116], [7.453, 2.675, 19.474], [9.413, 5.772, 17.914], [4.423, 7.766, 19.327], [6.072, 6.44, 15.836], [0.379, 4.525, 18.64], [0.657, 9.241, 23.11], [7.658, 9.24, 23.109], [9.408, 10.39, 23.54], [4.301, 1.563, 14.697], [4.301, 8.807, 17.458], [5.999, 6.729, 19.891], [5.737, 0.127, 17.681], [6.053, 9.254, 19.174], [7.658, 0.211, 21.722], [1.881, 4.428, 14.911], [2.21, 5.455, 18.128], [9.406, 7.949, 23.478], [7.792, 8.123, 19.445], [5.674, 3.864, 19.14], [7.659, 3.994, 23.108], [4.374, 6.158, 17.922], [9.406, 5.143, 23.538], [2.143, 2.262, 13.187], [0.658, 3.992, 23.115], [2.378, 1.472, 19.882], [5.906, 2.703, 23.48], [2.866, 10.033, 13.32], [0.658, 0.209, 21.72], [0.659, 5.458, 21.722], [2.406, 2.703, 23.485], [9.409, 6.577, 22.008], [4.148, 7.988, 21.526], [9.368, 1.846, 19.866], [4.156, 5.462, 21.721], [5.814, 1.423, 19.911], [7.646, 6.931, 17.876], [5.195, 4.071, 13.313], [0.645, 7.035, 17.665], [2.502, 6.259, 16.056], [9.283, 7.211, 15.683], [7.533, 1.274, 17.952], [6.483, 10.362, 15.874], [0.253, 1.551, 17.764], [4.241, 2.935, 15.927], [3.795, 4.167, 14.527], [0.6, 7.077, 15.792], [9.286, 0.484, 17.812], [3.661, 1.206, 12.967], [9.044, 10.425, 16.084], [7.764, 6.447, 14.896], [8.264, 4.98, 13.894], [0.153, 5.084, 15.972], [1.362, 8.586, 15.091], [0.546, 7.887, 19.606], [2.67, 3.99, 19.412], [4.76, 7.637, 12.664], [2.652, 3.731, 16.751]]}, "structure_after_r2SCAN": {"cell_angstrom": [10.5, 10.5, 29.0], "elements": "O O O O Si O O Si Si Si O O Si O O O O Si Si O O O O O Si Si O Si O O O O O Si Si Si O Si Si Si Si O O O O O O Si O O O O O O O O O O Si Si Si O O Si O O Si O O O Si O O O Hf O O Hf O O O Hf O O Hf O Hf Hf O O O O Hf Hf Hf O O O Hf Hf O O O O O O O Hf Hf Hf Hf O O Hf Hf O O O O Hf O O Hf Hf O Hf O Hf O O O Hf O O O O O O Hf O O O O O Li O O O O O O Ti O Ti Ti Ti O Ti O O O Li O Ti O", "tags": "010010111110011101101110100110101000000001110010011010100001000001101110212112121222212221121112211222222211111112221111121121121212121222221211111111111111111111111", "positions_angstrom": [[6.782, 2.084, 7.698], [0.995, 7.842, 12.441], [2.41, 1.189, 8.495], [6.141, 0.869, 5.458], [1.74, 6.39, 12.223], [6.708, 7.78, 6.726], [6.074, 8.803, 12.097], [10.366, 2.104, 11.004], [0.079, 5.129, 10.002], [8.157, -0.069, 14.997], [4.712, 7.817, 14.38], [4.824, 8.987, 5.579], [7.979, 6.825, 7.145], [6.432, 3.92, 10.856], [4.799, 5.975, 10.154], [1.408, 5.513, 10.891], [10.348, 5.186, 8.38], [2.414, 0.479, 9.955], [8.488, 7.3, 10.08], [9.706, 1.882, 8.1], [9.248, 1.081, 10.45], [8.478, 8.587, 11.079], [9.644, 6.304, 10.563], [5.014, 4.557, 7.895], [5.351, 2.652, 10.698], [10.426, 5.354, 6.764], [1.465, 5.712, 6.313], [0.886, 1.336, 13.56], [2.077, 9.418, 9.567], [2.702, 5.34, 8.59], [10.234, 3.604, 10.453], [10.083, 3.88, 6.208], [10.254, 2.137, 12.647], [9.359, 0.531, 8.935], [7.016, 2.098, 6.085], [4.957, 0.007, 6.186], [5.346, 5.989, 5.636], [6.513, 0.741, 8.555], [1.21, 9.049, 8.218], [5.143, 7.518, 6.246], [9.977, 2.309, 6.554], [7.169, 6.462, 10.375], [1.239, 1.319, 10.728], [3.274, 6.849, 12.103], [9.336, 6.486, 6.269], [7.905, 10.429, 8.574], [3.672, 0.589, 10.911], [2.366, 6.455, 7.463], [0.948, 1.643, 6.219], [8.152, 9.931, 13.436], [6.04, 1.388, 9.955], [7.331, 5.355, 7.334], [0.7, -0.245, 13.555], [8.602, 1.874, 5.745], [4.083, 3.441, 9.992], [1.222, 7.476, 8.009], [6.362, 3.542, 5.685], [3.753, 7.246, 7.109], [2.174, 0.802, 6.899], [7.658, 8.701, 12.509], [5.979, 4.816, 6.615], [10.334, 9.829, 8.494], [5.356, 10.391, 7.784], [4.13, 4.898, 9.211], [1.809, 9.721, 6.871], [5.739, 5.848, 12.557], [6.107, 5.499, 11.019], [3.577, 0.885, 6.079], [8.274, 1.564, 14.894], [7.848, 7.362, 13.425], [1.674, 8.93, 13.478], [8.545, 7.534, 8.464], [8.132, 4.677, 21.456], [9.814, 6.045, 19.57], [2.88, 5.796, 21.753], [2.991, 6.163, 19.459], [0.649, 2.192, 14.916], [9.882, 0.544, 21.754], [9.644, 8.773, 18.626], [8.13, 7.203, 21.264], [5.087, 2.243, 12.236], [4.63, 3.212, 22.853], [4.622, 1.956, 21.27], [6.38, 7.169, 23.216], [2.88, 0.547, 21.754], [8.541, 3.7, 18.487], [6.382, 5.795, 21.748], [4.63, 8.461, 22.851], [2.883, 4.362, 23.283], [6.072, 3.167, 16.283], [8.462, 4.336, 16.146], [1.127, 7.202, 21.267], [6.78, 4.578, 17.538], [1.275, 1.923, 19.103], [4.556, 1.928, 19.18], [6.384, 4.36, 23.277], [1.128, 1.953, 21.272], [1.52, 5.466, 13.581], [4.629, 6.693, 15.949], [6.381, 0.545, 21.753], [9.881, 1.917, 23.225], [2.878, 7.169, 23.222], [6.38, 9.609, 23.28], [2.882, 9.611, 23.281], [4.63, -0.57, 21.461], [8.13, 1.953, 21.269], [4.798, 0.969, 17.38], [9.305, 3.221, 14.764], [7.91, 1.986, 19.221], [9.854, 5.059, 17.63], [4.886, 7.047, 19.125], [6.414, 5.886, 15.605], [0.81, 3.796, 18.366], [1.13, 8.458, 22.852], [8.131, 8.457, 22.85], [9.881, 9.608, 23.281], [4.666, 0.966, 14.495], [4.7, 8.141, 17.34], [6.474, 5.966, 19.619], [6.143, -0.51, 17.6], [6.525, 8.516, 19.002], [8.131, -0.572, 21.463], [2.226, 3.773, 14.76], [2.597, 4.812, 17.925], [9.88, 7.166, 23.219], [8.276, 7.417, 19.204], [6.153, 3.175, 18.946], [8.132, 3.211, 22.85], [4.781, 5.478, 17.714], [9.88, 4.36, 23.279], [2.388, 1.899, 13.24], [1.131, 3.209, 22.856], [2.877, 0.753, 19.646], [6.38, 1.92, 23.221], [3.111, 9.559, 13.04], [1.131, -0.574, 21.462], [1.133, 4.675, 21.463], [2.879, 1.92, 23.226], [9.883, 5.794, 21.75], [4.622, 7.205, 21.267], [9.842, 1.116, 19.574], [4.63, 4.679, 21.462], [6.252, 0.676, 19.628], [8.107, 6.28, 17.613], [5.583, 3.878, 13.256], [1.033, 6.352, 17.422], [2.877, 5.622, 15.867], [9.691, 6.681, 15.34], [7.982, 0.577, 17.777], [6.843, 9.831, 15.775], [0.845, 0.721, 17.585], [4.618, 2.34, 15.74], [4.164, 3.643, 14.412], [0.978, 6.502, 15.498], [9.776, -0.178, 17.661], [3.925, 0.822, 12.835], [9.436, 9.928, 15.894], [8.076, 6.031, 14.637], [8.471, 4.596, 13.59], [0.465, 4.491, 15.739], [1.702, 8.101, 14.893], [0.947, 7.186, 19.328], [3.102, 3.291, 19.158], [4.834, 7.551, 12.676], [2.972, 3.054, 16.529]]}, "run_times": ["melt and quench of 2 cells with the learned potential PET-MAD, 64 runs (165 atoms): 2,270 to 5,485 s each on 4 vCPUs (AMD EPYC, Intel Xeon).", "r²SCAN relaxation, 128 runs (165 atoms): 124 to 843 s each on 16 vCPUs (AMD EPYC, Intel Xeon).", "HSE06 single point, 4 runs (165 atoms): 485 to 1,230 s each on 16 vCPUs (AMD EPYC, Intel Xeon)."]}